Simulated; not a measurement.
{"formula": "Ti3CuC", "space_group": "Pm-3m", "property": "electric field gradients and quadrupole couplings", "method": {"name": "r²SCAN", "program": "dft", "known_error": "In our tests on 74 crystals, 83 quadrupole couplings of various elements lay typically 10% from the measured ones, and within 25% four times in five, though small ones can be far off."}, "notes": ["The gradients are for atoms at rest. Vzz is the tensor's principal value of largest size. A coupling is the size of eQVzz/h, for the isotope's tabulated quadrupole moment Q (Stone, IAEA, INDC(NDS)-0833, 2021)."], "structure": {"cell": {"a": 4.122}, "sites": [["Ti", "3c", 0, 0.5, 0.5], ["Cu", "1a", 0, 0, 0], ["C", "1b", 0.5, 0.5, 0.5]], "relaxed_in": "r²SCAN", "starting_structure": "a calculated one from the Alexandria database"}, "values": {"sites": {"Ti": {"Vzz_1e21_V_per_m2": -12.5, "asymmetry": 0.0, "Vzz_axis": "along ⟨100⟩ (towards a neighbouring C)", "isotope": "49Ti", "quadrupole_coupling_size_MHz": 74.5, "highest_NQR_line_MHz": 16.0}, "Cu": {"Vzz_1e21_V_per_m2": 0.0}, "C": {"Vzz_1e21_V_per_m2": 0.0}}}, "ground_state": {"method": "r²SCAN", "program": "dft", "energy_above_hull_meV_per_atom": 86, "magnetic_order": "none"}, "notes_on_the_results": {"notes": ["Among the atoms of Ti, Vzz lies along 3 different directions."]}, "run_times": {"this_property": ["r²SCAN single point with electric field gradients, 2 runs (5 atoms): 11 s (2,916 k-points) and 18 s (5,488 k-points) on 4 vCPUs (Intel Xeon)."]}}